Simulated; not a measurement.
{"formula": "BiMnVO5", "space_group": "P-1", "property": "surface energy and band edges", "of": {"face": "(1 0 0)", "termination": "BiO, with O at 0.63 Å beneath it as cut"}, "method": {"name": "r²SCAN+U (U = 1.7 eV on Mn and 1 eV on V) on a slab, with HSE06 for the band edges that are marked so", "program": "dft", "known_error": "Magnets with a gap are untested, and on ten faces of other crystals ionisation energies were on average 0.8 eV too low in r²SCAN and 0.4 eV off in HSE06, and up to 1.7 and 1.1 too low. No slab in those tests had a U."}, "notes": ["The slab was started in the crystal's magnetic order, and no other was tried at the face.", "The band edges are the crystal's own, and leave out the face's states in the gap.", "The moments are sizes, for each element's outermost atoms, however deep those lie. Each is within a sphere whose radius is about 0.4 of its atom's shortest bond, so a change in that bond at the face changes the value by that alone.", "The cut breaks 4.4 Bi–O (2.26 Å) and 4.4 Mn–O (2.16 Å) bonds per nm², for the two new faces together.", "With a U, the d or f electrons at a face may have several states, and no other was sought.", "The slab is bare and stoichiometric. A learned potential (PET-OMat) chose its cut and starting positions, from which r²SCAN+U relaxed it, with its middle held. A reconstruction may have been missed.", "The remaining notes are on the crystal's structure and ground state.", "In our tests on oxides, the gap in r²SCAN with a U missed measured ones by 0.5 eV on average, and was about as often too wide as too narrow.", "r²SCAN+U can choose the wrong magnetic order, or give one to a crystal that really has none."], "structure": {"cell": {"a": 5.371, "b": 6.926, "c": 7.005, "alpha": 109.93, "beta": 107.81, "gamma": 96.54}, "sites": [["Bi", "2i", 0.0987, 0.2582, 0.0351], ["Mn", "2i", 0.3275, 0.868, 0.7252], ["V", "2i", 0.341, 0.3195, 0.6152], ["O", "2i", 0.0916, 0.2828, 0.3714], ["O", "2i", 0.2229, 0.1602, 0.7293], ["O", "2i", 0.2636, 0.9994, 0.0506], ["O", "2i", 0.3818, 0.7438, 0.4253], ["O", "2i", 0.4311, 0.5851, 0.7892]], "relaxed_in": "r²SCAN+U (U = 1.7 eV on Mn and 1 eV on V)", "starting_structure": "a calculated one from the Materials Project", "slab": {"atoms": 160, "thickness_A": 24.8, "surface_cell": {"a": 8.0, "b": 11.41, "gamma": 89.3}}}, "values": {"surface_energy_J_per_m2": 0.46, "ionisation_energy_eV": 5.04, "electron_affinity_eV": 2.9, "ionisation_energy_hse06_eV": 5.59, "electron_affinity_hse06_eV": 2.51, "gap_at_face_eV": 1.93, "filled_surface_states_above_valence_top_eV": 0.21, "tensile_surface_stress_averaged_over_directions_N_per_m": 0.1, "outer_atoms_move_out_from_slab_middle_A": {"Bi": -0.1, "O": -0.07}, "moment_within_spheres_of_topmost_atoms_μB": {"Mn": 4.1}, "their_moment_within_spheres_in_the_crystal_μB": {"Mn": 4.16}}, "ground_state": {"method": "r²SCAN+U", "program": "dft", "energy_above_hull_meV_per_atom": 0, "magnetic_order": "antiferromagnetic"}, "notes_on_the_results": {"notes": ["The values leave out spin–orbit coupling, which takes the crystal's gap from 2.14 to 2.09 eV, and can move both band edges."]}, "run_times": {"this_property": ["The learned potential PET-OMat, first guess at the structure, which DFT may not use (32 atoms): 16 s on 4 vCPUs (AMD EPYC).", "The learned potential PET-OMat, screening and relaxations of candidate slabs, 5 runs: from 12 s (at most 96 atoms) to 8.6 min (at most 200 atoms, 7 faces) on 16 vCPUs (Intel Xeon), summing to 20 min.", "r²SCAN+U relaxation in a fixed cell, 6 runs (spin-polarised, cell with vacuum): from 92 s (64 atoms, 6 k-points, 7 steps) to 6.7 min (192 atoms, 2 k-points, 8 steps) on 16 vCPUs (AMD EPYC), summing to 22 min.", "r²SCAN+U single point, 12 runs (spin-polarised): from 13 s (32 atoms, 24 k-points) to 6.4 min (192 atoms, 6 k-points, cell with vacuum) on 16 vCPUs (AMD EPYC), summing to 21 min.", "r²SCAN+U single point with band energies, 4 runs (spin-polarised): from 10 s (32 atoms, 18 k-points, bands at 1 k-point) to 15 min (192 atoms, 6 k-points, bands at 14 k-points, cell with vacuum) on 16 vCPUs (AMD EPYC), summing to 27 min.", "HSE06 single point with band energies (32 atoms, 18 k-points, bands at 1 k-point, spin-polarised): 1.7 min on 16 vCPUs (AMD EPYC).", "HSE06 single point, 3 runs (spin-polarised, cell with vacuum): from 69 min (64 atoms, 4 k-points) to 3.9 h (128 atoms, 2 k-points) on 32 vCPUs, summing to 7.7 h.", "Together these used 272 vCPU-hours.", "These runs were for 3 cuts of its faces together."]}}